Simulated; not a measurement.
{"formula": "YPTe", "space_group": "Pnma", "property": "electric field gradients and quadrupole couplings", "method": {"name": "r²SCAN", "program": "dft", "known_error": "These runs use's own PAW data, which differ from the ground state's."}, "notes": ["The gradients are for atoms at rest. Vzz is the tensor's principal value of largest size.", "Spin–orbit coupling is left out, which can move the gradients at and beside Te. In our tests it moved some heavy elements' by next to nothing, and Bi's in Bi₂Se₃ by over half."], "caution": "Some of these results are doubtful; see the notes after them.", "structure": {"cell": {"a": 7.472, "b": 3.945, "c": 9.866}, "sites": [["Y", "4c", 0.2349, 0.25, 0.1572], ["P", "4c", 0.0841, 0.25, 0.4637], ["Te", "4c", 0.0862, 0.25, 0.8529]], "relaxed_in": "r²SCAN", "starting_structure": "a calculated one from the Alexandria database"}, "values": {"sites": {"Y": {"Vzz_1e21_V_per_m2": -1.15, "asymmetry": 0.68}, "P": {"Vzz_1e21_V_per_m2": -12.0, "asymmetry": 0.55, "Vzz_axis": "at 88° to its shortest bond (to P)"}, "Te": {"Vzz_1e21_V_per_m2": 7.01, "asymmetry": 0.39}}}, "ground_state": {"method": "r²SCAN", "program": "dft", "energy_above_hull_meV_per_atom": 65, "magnetic_order": "none"}, "notes_on_the_results": {"notes": ["By Löwdin's projections in the DFT code, P's p orbital along the axis of Vzz holds 1.46 electrons, and the two across it 1.03 each on average. These counts move charge from anions to cations, so they compare only between sites with like neighbours, and to about 0.03 electron. In our tests such counts followed large changes of a gradient, but not always those of about 10%.", "At Y and Te, a coarser mesh of k-points may change the gradient by up to a quarter, or by 0.04 × 10²¹ V/m² where it is small.", "The remaining notes are on the crystal's structure and ground state.", "The ground state's bands, in r²SCAN, touch or overlap only slightly, and that functional can close a real gap."]}, "run_times": {"this_property": ["r²SCAN single point with electric field gradients (12 atoms, 660 k-points): 41 s on 4 vCPUs (Intel Xeon).", "r²SCAN single point with electric field gradients on a coarser k-mesh as a check (12 atoms, 320 k-points): 52 s on 4 vCPUs (Intel Xeon).", "r²SCAN single point (12 atoms, 320 k-points): 12 s on 16 vCPUs (AMD EPYC).", "Together these used 9.4 vCPU-minutes."]}}